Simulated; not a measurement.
{"formula": "Eu2Mg3H10", "space_group": "C2/m", "property": "Bader charges", "method": {"name": "r²SCAN, with Bader's analysis of the density", "program": "our DFT code", "known_error": "In our tests on over 100 crystals, our DFT code's and VASP's mean charges of an element differed by 0.01 e in the median, and by about 0.3 e at most, in perchlorates, where our DFT code's match a calculation with all the electrons."}, "notes": ["Sites are numbered by element in the order of the structure's list, and are given only where an element's atoms differ by 0.05 e or more.", "A Bader charge is not an oxidation state: in a salt it's usually smaller, and in an alloy it also counts how the atoms share the space.", "Our own script averages the atoms' charges, and gives any maximum of the density on a bond between two like atoms of a non-metal or metalloid to those atoms.", "The remaining notes are on the crystal's structure and ground state.", "The measured crystal that matches it was made under high pressure, and may be only metastable at normal pressure.", "r²SCAN can make the volume of a compound of divalent Eu 5% too small.", "r²SCAN puts europium's filled 4f states too high, so the real gap may be much wider than r²SCAN's.", "r²SCAN can choose the wrong magnetic order, or give one to a crystal that really has none."], "values": {"mean_charges_e": {"Eu": 1.47, "Mg": 1.66, "H": -0.79}, "charges_of_unlike_sites_e": {"H1": -0.8, "H2": -0.8, "H3": -0.8, "H4": -0.75, "H5": -0.79, "H6": -0.86, "H7": -0.81, "H8": -0.75}, "mean_basin_volumes_Å3": {"Eu": 19.9, "Mg": 5.6, "H": 10.9}}, "structure": {"cell": {"a": 17.378, "b": 5.62, "c": 7.246, "beta": 110.93}, "sites": [["Eu", "4i", 0.1165, 0, 0.722], ["Eu", "4i", 0.2231, 0, 0.3186], ["Mg", "4g", 0, 0.2415, 0], ["Mg", "4i", 0.3245, 0, 0.9755], ["Mg", "4i", 0.4248, 0, 0.5524], ["H", "4e", 0.25, 0.25, 0], ["H", "4h", 0, 0.2642, 0.5], ["H", "4i", 0.0118, 0, 0.1919], ["H", "4i", 0.2598, 0, 0.7019], ["H", "4i", 0.3638, 0, 0.2579], ["H", "4i", 0.4808, 0, 0.823], ["H", "8j", 0.1151, 0.2244, 0.0337], ["H", "8j", 0.1542, 0.2526, 0.4817]], "relaxed_in": "r²SCAN", "starting_structure": "a calculated one from the Materials Project"}, "ground_state": {"method": "r²SCAN", "program": "our DFT code", "energy_above_hull_meV_per_atom": 14, "magnetic_order": "ferromagnetic"}, "run_times": {"this_property": ["Our DFT code, r²SCAN single point with Bader charges (30 atoms, 128 k-points, spin-polarised): 54 s on 16 vCPUs (AMD EPYC)."]}}